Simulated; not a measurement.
{"material": "amorphous SiO₂/largely crystalline HfO₂ with an oxide layer of 75% Mg and 25% Zr", "family": "dipole layers between amorphous silica and largely crystalline hafnia", "design": {"dopant": "Zr", "codopant": "Mg", "share": 75}, "added_cations_1e14_per_cm2": {"Mg": 5.44, "Zr": 1.81}, "method": "Learned potentials made this structure. NEP89 quenched the two films, and PET-MAD relaxed them, and then, with every mass set to 25 u, melted the middle of the stack at 5000 K, held it at 3200 K for 4.5 ps, cooled it to 1400 K in 9 ps and then to 100 K, and relaxed it. r²SCAN at 500 eV (PAW, Γ point, dipole correction) then relaxed it for up to 12 steps, towards 0.12 eV/Å. Atoms tagged 0 stayed where the potentials put them, and those tagged 2 moved as one body. The undoped stacks' and crystalline oxides' values were calculated beforehand in the DFT code, with the same PAW files. A threshold shift is the vacuum step of a blank, which is the same stack with a layer of HfO₂, less this stack's.", "check_against_measurements": "This method missed its check: for six elements, differences between mean shifts were 0.32 V off, where 0.25 was allowed and predicting no change gives 0.44. That supports a large change's direction, and not its size. The other quantities are unchecked. No measured shift was compared for Zr.", "limits": "There is no silicon channel, gate metal or fixed charge, and the layer was put at the interface by hand. The potentials have no explicit long-range electrostatics. PET-MAD's energies favour large dipoles more than r²SCAN's do, so it probably exaggerates differences between layers. The slab's free faces can set its gap. The melt's height is fixed by an assumed volume for each oxide, which the added thickness mostly repeats.", "note": "This is one small glass. Its step scatters from glass to glass by 0.6 to 1.2 V, depending on the layer, so only the mean of many is a prediction. A state's shares are as the DFT code divides it among the atoms, and another division would give other shares.", "zero_of_the_shifts": "The blank only adds HfO₂ to HfO₂, which should shift nothing, yet its vacuum step lies 0.26 ± 0.05 V from that of the stack with no layer, for an unknown cause. So the zero of these shifts is unsure by about that much, and those from the blank were mostly more negative than the measured ones. This layer's mean shift is negative from the blank and positive from the stack with no layer, so the calculation doesn't show which way it moves a threshold.", "threshold_shift_of_all_cells_V": {"mean": -0.155, "standard_error": 0.074, "cells": 128, "mean_from_the_stack_with_no_layer": 0.11}, "r2SCAN": {"vacuum_step_hafnia_less_silica_eV": -1.411, "slab_gap_eV": 3.839, "highest_filled_state_shares": {"O": 0.94, "Si": 0.05, "Hf": 0.0, "Mg": 0.01, "Zr": 0.0}, "lowest_empty_state_shares": {"O": 0.39, "Si": 0.0, "Hf": 0.59, "Mg": 0.02, "Zr": 0.0}, "threshold_shift_V": 0.121, "largest_force_left_eV_per_angstrom": 0.506, "dopants": {"Mg": {"effective_coordination_number": 4.08, "oxygen_bond_angstrom": 2.046, "share_of_its_oxygens_on_Si": 0.45, "share_of_its_oxygens_on_Hf": 0.59}, "Zr": {"effective_coordination_number": 5.72, "oxygen_bond_angstrom": 2.105, "share_of_its_oxygens_on_Si": 0.42, "share_of_its_oxygens_on_Hf": 0.67}}, "Si_O_Si_bridges": 42, "oxygens_on_one_Si": 12, "O_O_bonds": 0}, "structure_from_the_learned_potentials": {"cell_angstrom": [10.5, 10.5, 28.0], "elements": "O O O Si O Si Si Si Si O O O Si O O Si O O Si O Si O O Si O Si O Si O Si O O O O O Si O O Si O Si O O O O O O Si O O O O O O O Si O Si Si Si Si O Si O O O O O Si O O O O Hf O Hf Hf O O O O O O O O O Hf Hf O O O Hf O Hf O O O O Hf O Hf O O O Hf O Hf Hf O O O O Hf Hf Hf O Hf Hf O Hf O O O Hf Hf Hf O O O Hf O Hf O O O O O O O O Hf O O O O O O O O Mg Mg Mg O Mg O O O Mg O Zr Zr Mg", "tags": "101001111001011111000011000010001111110101010010000100011110101101010100221221221222211121211122222122112111212212211112111122121221112121111222111111111111111111", "positions_angstrom": [[0.314, 3.767, 9.76], [8.64, 5.703, 7.39], [2.396, 9.81, 8.881], [5.654, 4.928, 6.58], [6.681, 10.021, 8.69], [6.058, 0.986, 8.978], [2.201, 4.664, 11.687], [2.113, 8.924, 11.78], [1.436, 4.713, 9.041], [6.353, 4.644, 8.026], [8.553, 8.902, 7.272], [3.346, 5.179, 12.714], [1.719, 0.686, 8.371], [7.711, 2.796, 12.207], [8.309, 5.686, 13.384], [9.809, 10.401, 11.133], [4.78, 0.751, 10.001], [10.101, 1.537, 11.173], [2.967, 1.622, 5.802], [2.766, 3.223, 5.491], [8.082, 9.222, 8.769], [2.188, 3.916, 7.86], [7.436, 7.966, 9.655], [0.798, 2.476, 10.646], [8.873, 7.211, 5.243], [7.969, 4.474, 8.237], [9.904, 9.843, 5.231], [2.728, 4.519, 6.444], [5.993, 6.354, 14.466], [0.227, 0.651, 5.772], [0.451, 7.987, 6.612], [4.494, 1.259, 5.308], [5.664, 3.834, 11.083], [9.215, 9.943, 9.693], [8.106, 4.269, 9.845], [3.141, 8.391, 9.128], [1.64, 1.572, 9.658], [5.774, 6.736, 11.424], [8.563, 2.838, 5.849], [1.826, 3.049, 11.773], [8.208, 5.837, 5.819], [7.09, 1.902, 9.804], [2.876, 1.287, 7.396], [5.61, 1.002, 12.622], [8.455, 3.114, 7.463], [5.592, 3.574, 5.715], [0.732, 9.668, 11.361], [9.53, 8.482, 6.058], [0.432, 0.506, 7.387], [6.58, 5.996, 5.772], [1.726, 0.815, 5.11], [2.502, 7.932, 10.56], [4.114, 5.325, 6.706], [0.811, 6.047, 8.398], [7.326, 1.817, 5.434], [5.97, 7.942, 10.46], [3.342, 10.106, 12.014], [6.586, 2.238, 13.305], [4.831, 0.093, 11.478], [1.43, 6.865, 7.146], [7.074, 3.277, 10.708], [1.761, 5.754, 5.995], [7.642, 6.646, 14.431], [0.877, 5.396, 12.269], [8.563, 4.352, 5.163], [2.056, 8.107, 13.156], [5.712, 1.647, 7.547], [4.742, 8.275, 9.376], [5.797, 2.002, 5.976], [8.865, 10.238, 12.443], [2.737, 7.598, 7.777], [9.898, 2.016, 5.468], [8.117, 3.138, 21.077], [9.59, 10.137, 22.462], [6.428, 7.631, 16.991], [9.592, 3.137, 22.462], [1.753, 8.387, 21.358], [5.683, 3.37, 13.961], [0.386, 4.885, 22.829], [2.866, 6.637, 21.074], [6.293, 4.888, 19.076], [5.587, 6.639, 20.88], [8.445, 1.389, 22.89], [3.194, 4.887, 22.888], [8.115, 6.64, 21.078], [3.147, 1.676, 14.979], [5.42, 2.965, 18.676], [2.851, 10.279, 14.76], [0.386, 8.388, 22.832], [8.725, 3.338, 16.145], [5.586, 10.138, 20.881], [2.798, 10.08, 18.532], [1.672, 4.927, 19.202], [0.232, 6.832, 18.766], [0.34, 3.137, 20.874], [5.634, 1.387, 22.837], [2.868, 3.138, 21.073], [8.446, 8.39, 22.89], [4.34, 3.136, 22.464], [8.497, 6.524, 15.901], [7.003, 1.389, 21.366], [3.193, 1.388, 22.887], [4.308, 0.951, 18.671], [9.665, 4.962, 18.468], [7.005, 4.888, 21.364], [10.365, 2.616, 13.943], [5.656, 6.814, 18.729], [5.888, 10.14, 18.795], [0.337, 10.136, 20.875], [3.011, 7.183, 15.384], [0.338, 6.638, 20.875], [8.446, 4.89, 22.889], [2.638, 5.075, 17.226], [7.001, 8.389, 21.367], [1.755, 4.886, 21.358], [4.363, 8.771, 18.657], [0.268, 3.044, 18.716], [9.709, 0.781, 14.025], [0.37, 5.174, 14.731], [4.337, 10.137, 22.465], [1.533, 8.477, 19.229], [7.67, 8.334, 14.472], [1.437, 1.224, 19.159], [9.765, 4.964, 16.379], [1.754, 1.388, 21.358], [9.591, 6.638, 22.461], [6.892, 8.392, 19.341], [5.635, 4.887, 22.834], [9.404, 1.6, 18.268], [4.338, 6.636, 22.464], [5.589, 3.137, 20.88], [4.897, 7.563, 15.622], [3.826, 3.542, 17.692], [6.819, 1.44, 19.266], [3.193, 8.387, 22.886], [7.009, 10.216, 17.123], [0.385, 1.388, 22.829], [6.137, 2.511, 16.865], [9.162, 0.023, 15.863], [4.225, 6.314, 17.459], [7.952, 1.625, 16.713], [2.865, 10.138, 21.074], [8.114, 10.138, 21.077], [5.633, 8.387, 22.839], [0.933, 6.337, 17.03], [2.552, 5.04, 10.161], [4.82, 9.327, 14.686], [5.895, 9.324, 11.508], [2.463, 9.927, 16.654], [1.556, 2.967, 14.991], [5.409, 5.152, 12.49], [10.141, 10.314, 18.997], [0.951, 3.526, 16.919], [6.646, 9.767, 13.49], [0.986, 0.005, 14.147], [7.441, 1.278, 14.379], [2.9, 4.488, 15.3], [9.795, 4.453, 13.168], [9.548, 8.432, 18.111], [2.014, 6.152, 14.027], [8.235, 8.696, 16.541], [4.509, 3.051, 15.538]]}, "structure_after_r2SCAN": {"cell_angstrom": [10.5, 10.5, 28.0], "elements": "O O O Si O Si Si Si Si O O O Si O O Si O O Si O Si O O Si O Si O Si O Si O O O O O Si O O Si O Si O O O O O O Si O O O O O O O Si O Si Si Si Si O Si O O O O O Si O O O O Hf O Hf Hf O O O O O O O O O Hf Hf O O O Hf O Hf O O O O Hf O Hf O O O Hf O Hf Hf O O O O Hf Hf Hf O Hf Hf O Hf O O O Hf Hf Hf O O O Hf O Hf O O O O O O O O Hf O O O O O O O O Mg Mg Mg O Mg O O O Mg O Zr Zr Mg", "tags": "101001111001011111000011000010001111110101010010000100011110101101010100221221221222211121211122222122112111212212211112111122121221112121111222111111111111111111", "positions_angstrom": [[0.309, 3.764, 9.749], [8.64, 5.703, 7.39], [2.4, 9.818, 8.873], [5.654, 4.928, 6.58], [6.681, 10.021, 8.69], [6.064, 0.997, 8.966], [2.168, 4.707, 11.667], [2.104, 9.032, 11.733], [1.431, 4.713, 9.03], [6.353, 4.644, 8.026], [8.553, 8.902, 7.272], [3.286, 5.32, 12.65], [1.719, 0.686, 8.371], [7.622, 2.939, 12.177], [8.044, 5.978, 13.418], [9.794, 10.461, 11.102], [4.749, 0.809, 9.936], [10.103, 1.597, 11.295], [2.967, 1.622, 5.802], [2.766, 3.223, 5.491], [8.082, 9.222, 8.769], [2.188, 3.916, 7.86], [7.448, 7.986, 9.672], [0.8, 2.508, 10.669], [8.873, 7.211, 5.243], [7.969, 4.474, 8.237], [9.904, 9.843, 5.231], [2.728, 4.519, 6.444], [5.748, 6.695, 14.551], [0.227, 0.651, 5.772], [0.451, 7.987, 6.612], [4.494, 1.259, 5.308], [5.601, 3.9, 10.997], [9.193, 10.016, 9.666], [8.099, 4.304, 9.842], [3.138, 8.401, 9.117], [1.545, 1.523, 9.683], [5.738, 6.825, 11.414], [8.563, 2.838, 5.849], [1.861, 3.082, 11.751], [8.208, 5.837, 5.819], [7.077, 1.928, 9.809], [2.876, 1.287, 7.396], [5.586, 1.11, 12.543], [8.455, 3.114, 7.463], [5.592, 3.574, 5.715], [0.686, 9.698, 11.303], [9.53, 8.482, 6.058], [0.432, 0.506, 7.387], [6.58, 5.996, 5.772], [1.726, 0.815, 5.11], [2.515, 7.978, 10.566], [4.114, 5.325, 6.706], [0.811, 6.047, 8.398], [7.326, 1.817, 5.434], [5.951, 7.999, 10.423], [3.293, 10.218, 11.902], [6.422, 2.446, 13.231], [4.78, 0.185, 11.421], [1.43, 6.865, 7.146], [7.021, 3.339, 10.657], [1.761, 5.754, 5.995], [7.371, 6.995, 14.423], [0.809, 5.408, 12.209], [8.563, 4.352, 5.163], [1.994, 8.27, 13.133], [5.712, 1.647, 7.547], [4.743, 8.303, 9.326], [5.797, 2.002, 5.976], [8.785, 10.358, 12.374], [2.737, 7.598, 7.777], [9.898, 2.016, 5.468], [7.798, 3.725, 21.022], [9.271, 10.724, 22.407], [6.21, 8.132, 16.953], [9.273, 3.724, 22.407], [1.434, 8.974, 21.304], [5.492, 3.582, 13.838], [0.067, 5.472, 22.774], [2.547, 7.224, 21.019], [6.102, 5.443, 19.053], [5.268, 7.226, 20.825], [8.126, 1.975, 22.835], [2.875, 5.474, 22.833], [7.796, 7.227, 21.023], [2.964, 2.064, 15.037], [5.215, 3.517, 18.583], [2.582, 10.694, 14.891], [0.066, 8.975, 22.778], [8.541, 3.837, 16.003], [5.267, 10.724, 20.826], [2.557, 10.674, 18.56], [1.412, 5.549, 19.138], [0.004, 7.339, 18.707], [0.02, 3.723, 20.819], [5.315, 1.974, 22.782], [2.549, 3.724, 21.019], [8.126, 8.976, 22.836], [4.021, 3.723, 22.409], [8.235, 6.972, 15.879], [6.684, 1.975, 21.311], [2.874, 1.975, 22.832], [4.064, 1.562, 18.578], [9.398, 5.459, 18.395], [6.686, 5.475, 21.309], [10.26, 3.0, 13.934], [5.476, 7.353, 18.708], [5.656, 10.725, 18.709], [0.018, 10.723, 20.82], [2.763, 7.242, 15.483], [0.018, 7.225, 20.82], [8.127, 5.477, 22.834], [2.401, 5.645, 17.062], [6.682, 8.976, 21.312], [1.436, 5.472, 21.304], [4.109, 9.388, 18.551], [-0.035, 3.592, 18.661], [9.605, 1.185, 13.876], [0.119, 5.73, 14.634], [4.018, 10.724, 22.41], [1.227, 9.07, 19.185], [7.439, 8.676, 14.359], [1.182, 1.819, 19.141], [9.548, 5.479, 16.3], [1.435, 1.975, 21.303], [9.272, 7.225, 22.407], [6.616, 8.99, 19.3], [5.316, 5.474, 22.779], [9.191, 2.101, 18.124], [4.019, 7.223, 22.409], [5.27, 3.723, 20.825], [4.615, 7.898, 15.694], [3.696, 4.147, 17.515], [6.558, 2.002, 19.235], [2.874, 8.974, 22.831], [6.871, 10.73, 17.09], [0.066, 1.975, 22.775], [5.981, 2.978, 16.798], [9.045, 0.431, 15.718], [3.976, 6.872, 17.561], [7.786, 2.097, 16.524], [2.546, 10.724, 21.02], [7.795, 10.725, 21.023], [5.314, 8.974, 22.784], [0.653, 6.848, 16.962], [2.536, 5.067, 10.142], [4.304, 9.643, 14.899], [5.868, 9.424, 11.423], [1.983, 10.492, 16.736], [1.369, 3.279, 15.088], [5.3, 5.233, 12.4], [9.96, 10.803, 18.86], [0.735, 4.056, 16.889], [7.002, 10.021, 13.019], [0.823, 0.331, 13.96], [7.34, 1.602, 14.322], [2.641, 4.786, 15.19], [9.606, 4.818, 13.159], [9.274, 8.903, 18.009], [1.891, 6.343, 13.898], [8.02, 9.176, 16.43], [4.318, 3.476, 15.506]]}, "run_times": ["melt and quench of 2 cells with the learned potential PET-MAD, 64 runs (162 atoms): 2,016 to 4,498 s each on 4 vCPUs (AMD EPYC, Intel Xeon).", "r²SCAN relaxation, 128 runs (162 atoms): 100 to 1,011 s each on 16 vCPUs (AMD EPYC, Intel Xeon).", "HSE06 single point, 4 runs (162 atoms): 415 to 846 s each on 16 vCPUs (AMD EPYC, Intel Xeon)."]}